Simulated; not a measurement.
{"formula": "NaBO2", "space_group": "R-3c", "property": "relaxed structure and ground state", "method": {"name": "optB88-vdW", "program": "VASP 6.6.1", "in_general": "The crystal is relaxed with density functional theory in VASP, a plane-wave PAW code, using optB88-vdW, a nonlocal van der Waals functional, with spin. DFT starts from a learned potential's guess (PET-MAD or PET-OMat) where that lies near the starting structure, and from the starting structure too where the guess goes far. A few collinear magnetic orders are tried wherever a moment survives, and the relaxation keeps the starting symmetry unless such an order lowers it. All this is at 0 K, for perfectly ordered crystals, without zero-point energy, spin–orbit coupling or a Hubbard U. VASP gives the energies, forces and stresses, and our own optimiser moves the atoms and the cell, with the stress corrected for the finite cutoff."}, "values": {"volume_Å3_per_atom": 10.85, "density_g_per_cm3": 2.52, "formation_energy_eV_per_atom": -2.464, "band_gap_eV": 4.32, "least_direct_gap_eV": 4.32, "magnetic_order": "none"}, "structure": {"cell": {"a": 11.927, "c": 6.339}, "sites": [["Na", "18e", 0.4376, 0, 0.25], ["B", "18e", 0.1214, 0, 0.25], ["O", "18e", 0.2315, 0, 0.25], ["O", "18e", 0.8832, 0, 0.25]], "relaxed_in": "optB88-vdW", "starting_structure": "a calculated one from the Materials Project", "before_relaxation": {"space_group": "R-3c", "cell": {"a": 11.839, "c": 6.311}, "sites": [["Na", "18e", 0.4368, 0, 0.25], ["B", "18e", 0.1218, 0, 0.25], ["O", "18e", 0.2323, 0, 0.25], ["O", "18e", 0.8832, 0, 0.25]]}}, "notes_on_the_results": {"notes": ["Relaxed NaBO₂: space group R-3c, 24 atoms in the primitive cell, 10.85 Å³ per atom, 2.52 g/cm³", "Neighbours: Na has 7 O at 2.44 to 2.60 Å. B has 3 O (1 at 1.31 and 2 at 1.42 Å). O1 has 1 B at 1.31 Å and 5 Na (2 at 2.44, 1 at 2.46 and 2 at 2.60 Å). O2 has 2 B at 1.42 Å (124° apart) and 2 Na at 2.47 Å. The shortest Na–B distance is 2.84 Å and Na–Na 3.02 Å.", "Formation energy: −2.464 eV per atom, from bcc Na (space group Im-3m), α-rhombohedral B (space group R-3m) and O₂ molecules.", "Magnetism: no moments survive from a start with parallel spins.", "Band gap (optB88-vdW): 4.32 eV, direct, at Γ."]}, "run_times": {"this_calculation": ["The learned potential PET-MAD, first guess at the structure, which DFT may not use (24 atoms): 12 s on 4 vCPUs (Intel Xeon).", "VASP, optB88-vdW single point, 2 runs (24 atoms): 61 s (80 k-points) and 75 s (3×3×3 k-mesh, spin-polarised, light settings) on 32 vCPUs (AMD EPYC).", "The learned potential PET-OMat, finite-difference Hessian to precondition DFT's relaxation (24 atoms): 17 s on 4 vCPUs (Intel Xeon).", "VASP, optB88-vdW relaxation (24 atoms, 3×3×3 k-mesh, 3 steps): 93 s on 32 vCPUs (AMD EPYC).", "VASP, optB88-vdW single point with band energies (24 atoms, 54 k-points, bands at 51 k-points): 89 s on 32 vCPUs (Intel Xeon).", "Together these used 2.9 vCPU-hours."]}}